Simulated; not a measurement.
{"property": "formation energy and charge levels of a defect in a 2D semiconductor or insulator", "host": "monolayer WS₂ (2H)", "formula": "WS2", "defect": "Zr on a site of W beside an adatom of H", "symbol": "Zr_W–H_ad", "series": ["Atoms on a site of W, beside an adatom of H, in monolayer WS₂, with what is put in changing", "Monolayers with Zr on the site of a cation beside H as an adatom, with the host changing"], "method": "Plane-wave PAW DFT in our DFT code, on a free-standing monolayer that repeats only in its plane, with no symmetry and no vibrations. r²SCAN+rVV10 made 105 rough relaxations in a cell of 48 sites at one k-point, from different sites, remade bonds, random moves and net spins, and from the lowest neutral shapes among 120 relaxations in the learned potential PET-MAD and in another. r²SCAN+rVV10 relaxed the lowest few at each charge in the main cell of 108 sites at Γ, and HSE06, which has no dispersion here, relaxed the lowest few of those, and each charge's shape at the next. r²SCAN+rVV10 also tried HSE06's lowest. rev-vdW-DF2 relaxed only r²SCAN+rVV10's lowest, or failing that HSE06's. Each of these three functionals has its own lattice, which is held. Forces were brought under 0.025 eV/Å. The charges from −2 to +2 were tried. The screened hybrid is a single point on HSE06's structure. It is r²SCAN with a share of exact exchange that follows the sheet's calculated screening, from 7% at short range to 100% at long range. Spin–orbit coupling is only in the values that name it, which are single points with any moment along the normal. Each listed charge's lowest state in the main cell was tested by our DFT code's search for lower electronic states. A charged cell is corrected to a lone defect by our own form of the dielectric-slab correction (after Komsa and others, Phys. Rev. X 4, 031044), with r²SCAN+rVV10's static polarisabilities and the far atoms' potentials.", "lab_check_and_known_error": "This kind missed its lab check for levels, sites and ionisation energies, and passed it for the type of doping. The levels were measured by tunnelling in Mo and W dichalcogenides on substrates, while these sheets are free, and are themselves uncertain by 0.1 to 0.35 eV. With spin–orbit shifts added, HSE06's one-electron levels missed 21 measured depths by 0.30 eV on average (14% of the gap, against a mark of 10%), mostly by being shallower, and ordered 87% of clearly different pairs rightly. Its charge transition levels missed 12 by 0.29 eV (15%), the screened hybrid's by 0.27 (14%), and both ordered only 55% rightly. HSE06 had the measured type of doping in 24 of 26 cases, and the site, shape or spin in 10 of 14, some of them measured on thicker crystals, and two hosts' ionisation energies missed by 3% on average. Before doubtful measurements were set aside those were 25 of 29, 10 of 15 and, for three hosts, 6%. No formation energy was checked against a measurement. In r²SCAN+rVV10, and mostly in Mo and W dichalcogenides, a cell about twice as large moved formation energies and levels by 0.02 eV on average (under 1% of the mean energy or gap), though a shallow carrier's can move by 0.2. In that functional VASP repeated 49 formation energies to 0.02 eV on average (0.7% of their mean size), and 99 levels to under 0.01 eV (0.3% of the gap). In 59 cases from across this kind, a search with three times the starts found an HSE06 state that was over 0.1 eV lower (4% of a typical gap) at 10 of 195 charges, by up to 0.85 eV, though at none in a Mo or W dichalcogenide.", "definitions": "A defect counts as named while its guests stay near their sites and no other atom leaves its own by most of a bond. Other defects of the same atoms, such as swaps, weren't searched in full. Charge transition levels are thermodynamic, between the lowest shapes and spins found at each charge, and include the weakly screened energy of charging a sheet in vacuum. Of the band gaps, only the screened hybrid's and G₀W₀'s have that energy too, so a level just beyond another method's edge (a negative depth) can be inside a free sheet's gap. The screened hybrid's depths can be a few tenths of an eV too large, as its gap is mostly wider than G₀W₀'s and lacks spin–orbit coupling. A substrate or a dielectric would narrow the gap, and make donors and acceptors shallower. A carrier spreads over the cell if its mean weight on the outer half of the atoms is over 60% of that on all. A charge that is only such a carrier isn't counted, and a method that doesn't hold a charge has no value for its levels. A defect that is positive at mid-gap acts as a donor, and one that is negative as an acceptor, while a neutral one may still be a deep trap. There two charges are given where a level lies within 0.1 eV, and a neutral defect's spread carrier counts as given up. The screening length is 2π times the in-plane polarisability. One-electron levels are Kohn–Sham eigenvalues above that method's valence band, aligned by the far atoms with no charge correction. They're among the ten bands on either side of the last filled one, less those that spread over the cell. Without spin or spin–orbit coupling each holds two electrons. HSE06's solid reservoirs have r²SCAN+rVV10's cells, which are scaled to its own minimum unless they hold layers, chains or molecules. In a limit that is rich in one of the host's elements, the monolayer sets the other's, and no further compound is considered. A method in which the monolayer is unstable against its elements has no such limits. Heights count from the bent sheet, and nearest atoms are in Å from the defect's middle, with z along the normal. Moments are Hirshfeld's. A small v is a vacancy.", "notes": ["In HSE06 and r²SCAN+rVV10 neutral Zr_W–H_ad is metastable, since the same atoms are lower as another defect, which is described at the end. No barrier between them was calculated, and no other neutral value is of that form.", "Zr_W–H_ad(+1) has another spin within 0.05 eV in HSE06, so its spin is undecided.", "In HSE06 the level to the charge +2 lies well inside the valence band, and isn't listed.", "In r²SCAN+rVV10 the level to the charge -2 lies well inside the conduction band, and isn't listed."], "host_values": {"lattice_constants_Å": {"HSE06": [3.159], "r²SCAN+rVV10": [3.17], "rev-vdW-DF2": [3.173]}, "bonds_in_HSE06_Å": {"W–S": [2.4]}, "band_gap_eV": {"HSE06": 2.36, "screened hybrid": 2.93, "r²SCAN+rVV10": 1.97, "rev-vdW-DF2": 1.86, "r²SCAN+rVV10 with spin–orbit coupling": 1.71, "G₀W₀ from r²SCAN, on HSE06's structure": 2.7}, "valence_band_from_the_vacuum_eV": {"HSE06": -6.11, "screened hybrid": -6.43, "r²SCAN+rVV10": -5.95, "rev-vdW-DF2": -5.93, "r²SCAN+rVV10 with spin–orbit coupling": -5.72}, "static_screening_length_in_r²SCAN+rVV10_Å": 37.7, "formation_energy_eV_per_formula_unit": {"HSE06": -2.74, "r²SCAN+rVV10": -2.55, "rev-vdW-DF2": -2.49}}, "formation_energy_when_neutral_eV": {"caution": "Some of these results are doubtful; see the notes after them.", "from hcp Zr, H₂ gas and bcc W": {"HSE06": -0.17, "r²SCAN+rVV10": -0.34, "rev-vdW-DF2": -0.07}, "on the two limits": "They are lower bounds, since a guest's own compounds with the host's elements may form first, which can raise them by several eV.", "W-rich, with Zr from hcp Zr and H from H₂ gas": {"HSE06": -0.17, "r²SCAN+rVV10": -0.34, "rev-vdW-DF2": -0.07}, "S-rich, with Zr from hcp Zr and H from H₂ gas": {"HSE06": -2.92, "r²SCAN+rVV10": -2.89, "rev-vdW-DF2": -2.56}, "notes_on_the_results": {"caution": ["At the charge 0 the same atoms were 0.4 eV lower as another defect, in HSE06, which isn't counted."]}}, "energy_to_part_it_into_its_two_neutral_defects_eV": {"HSE06": 1.72, "r²SCAN+rVV10": 1.57, "rev-vdW-DF2": 1.52}, "charge_with_the_Fermi_level_at_mid_gap": {"HSE06": "-1", "screened hybrid": "-1", "r²SCAN+rVV10": "-1", "rev-vdW-DF2": "-1"}, "charges_stable_within_the_gap": {"HSE06": [0, -1], "screened hybrid": [1, 0, -1]}, "charge_transition_levels": [{"transition": "(+1/0)", "caution": "Some of these results are doubtful; see the notes after them.", "from_the_vacuum_eV": {"HSE06": -6.25, "screened hybrid": -6.25, "r²SCAN+rVV10": -6.17}, "above_the_valence_band_eV": {"HSE06": -0.14, "screened hybrid": 0.18, "r²SCAN+rVV10": -0.22}, "below_the_conduction_band_eV": {"HSE06": 2.5, "screened hybrid": 2.75, "r²SCAN+rVV10": 2.19}, "notes_on_the_results": {"caution": ["The defect overlaps its images, so this value depends on the cell's size. In r²SCAN+rVV10 it moves by -0.13 eV from Γ to the zone's boundary. At the charge +1 the same atoms were 0.5 eV lower as another defect, in r²SCAN+rVV10's rough search, which isn't counted. At the charge 0 the same atoms were 0.4 eV lower as another defect, in HSE06, which isn't counted."]}}, {"transition": "(0/-1)", "caution": "Some of these results are doubtful; see the notes after them.", "from_the_vacuum_eV": {"HSE06": -5.29, "screened hybrid": -5.29, "r²SCAN+rVV10": -5.25, "rev-vdW-DF2": -5.32, "r²SCAN+rVV10 with spin–orbit coupling": -5.19}, "above_the_valence_band_eV": {"HSE06": 0.82, "screened hybrid": 1.14, "r²SCAN+rVV10": 0.7, "rev-vdW-DF2": 0.61, "r²SCAN+rVV10 with spin–orbit coupling": 0.53}, "below_the_conduction_band_eV": {"HSE06": 1.54, "screened hybrid": 1.79, "r²SCAN+rVV10": 1.27, "rev-vdW-DF2": 1.25, "r²SCAN+rVV10 with spin–orbit coupling": 1.18}, "notes_on_the_results": {"caution": ["At the charge 0 the same atoms were 0.4 eV lower as another defect, in HSE06, which isn't counted. At the charge -1 the same atoms were 0.4 eV lower as another defect, in r²SCAN+rVV10's rough search, which isn't counted."]}}], "agreement_of_the_methods": "HSE06, r²SCAN+rVV10 and rev-vdW-DF2 agree on the sign of the formation energy from the elements, and span 0.27 eV, or 79% of the largest. HSE06, screened hybrid, r²SCAN+rVV10 and rev-vdW-DF2 agree on its charge at mid-gap. From the vacuum, the 3 functionals' (+1/0) levels span 0.08 eV, or 3% of HSE06's gap. From the vacuum, the 4 functionals' (0/-1) levels span 0.07 eV, or 3% of HSE06's gap.", "states": [{"charge": 1, "method": "HSE06", "net_spin_μB": 2, "structure": "One Zr lies 0.05 Å sideways from a site of W, with 6 S at 2.48, 2.50 (×3) and 2.52 (×2) Å and 6 W at 3.19 (×2), 3.23, 3.27 (×2) and 3.34 Å. One H lies 1.26 Å beyond the sheet's outer plane of atoms, leaning from its nearest atom, with 1 S at 1.35 Å. The Zr and the H are 3.69 Å apart.", "largest_moments_μB": ["W 0.25", "W 0.24", "W 0.24", "Zr 0.22", "W 0.21", "S 0.07", "S 0.05"], "Bader_charges_e": ["Zr +1.90", "H +0.10"], "one_electron_levels_in_the_gap_eV": {"HSE06": ["2.18: up, empty, 74% on W, 25% on S", "0.40: down, empty, 61% on W, 32% on S, 7% on Zr", "0.59: down, empty, 47% on W, 39% on S, 13% on Zr"]}, "charge_correction_eV": 0.81, "nearest_atoms": ["Zr 1.03 0.57 -0.01", "H -1.03 -0.57 2.83", "S -0.71 -0.41 1.53", "S -0.72 -0.40 -1.51", "S 2.68 -0.40 -1.59", "S 2.68 -0.40 1.59", "S 0.98 2.53 -1.58", "S 0.98 2.53 1.57", "S -3.83 -0.36 1.59", "S -2.22 -3.13 1.58", "W 2.58 -2.21 0.01", "W 4.22 0.53 0.00", "W 2.57 3.40 0.00", "W -0.61 3.40 0.00", "W -0.63 -2.26 0.02", "W -2.30 0.56 0.01", "S -2.18 2.41 1.55", "S 1.00 -3.11 1.57"], "next_states_found": [{"higher_by_eV": {"HSE06": 0.02}, "net_spin_μB": 0, "structure": "One Zr lies 0.06 Å sideways from a site of W, with 6 S at 2.49 (×2), 2.50 (×2) and 2.52 (×2) Å and 6 W at 3.18, 3.20, 3.23, 3.27 (×2) and 3.34 Å. One H lies 1.26 Å beyond the sheet's outer plane of atoms, leaning from its nearest atom, with 1 S at 1.35 Å. The Zr and the H are 3.69 Å apart. Its moments are opposed (a broken-symmetry state), so this isn't a true gap between multiplets."}, {"higher_by_eV": {"HSE06": 0.12}, "net_spin_μB": 2, "structure": "One Zr lies on a site of W, with 1 H at 2.16 Å, 6 S at 2.46, 2.49, 2.52 (×2), 2.54 and 2.70 Å and 6 W at 3.18 (×2), 3.24 (×2) and 3.27 (×2) Å. One H lies 2.01 Å along the normal and 0.72 Å sideways from a site of W, with 1 S at 1.40 Å and 1 Zr at 2.16 Å. The Zr and the H are 2.15 Å apart."}]}, {"charge": 0, "method": "HSE06", "net_spin_μB": 1, "structure": "One Zr lies on a site of W, with 6 S at 2.50 (×4) and 2.51 (×2) Å and 6 W at 3.21 (×2), 3.23 (×2) and 3.25 (×2) Å. One H lies 1.25 Å beyond the sheet's outer plane of atoms, leaning from its nearest atom, with 1 S at 1.35 Å. The Zr and the H are 3.73 Å apart.", "largest_moments_μB": ["W 0.25", "W 0.25", "Zr 0.14"], "Bader_charges_e": ["Zr +1.88", "H +0.08"], "one_electron_levels_in_the_gap_eV": {"HSE06": ["0.00: up, filled, 47% on W, 43% on S, 9% on Zr", "0.06: down, filled, 60% on W, 34% on S, 5% on Zr", "0.68: down, empty, 50% on W, 37% on S, 12% on Zr"], "r²SCAN+rVV10 with spin–orbit coupling": ["0.03: filled", "0.20: empty"]}, "nearest_atoms": ["Zr 1.05 0.61 -0.02", "H -1.05 -0.61 2.81", "S -0.65 -0.37 1.55", "S -0.65 -0.37 -1.55", "S 2.73 -0.37 -1.59", "S 1.04 2.55 -1.59", "S 1.05 2.55 1.58", "S 2.73 -0.37 1.58", "S -2.16 -3.09 1.57", "S -3.76 -0.32 1.57", "W 2.64 -2.18 0.00", "W -0.57 3.38 0.00", "W 4.28 0.55 0.00", "W 2.62 3.43 0.00", "W -2.21 0.61 0.01", "W -0.57 -2.22 0.01", "S -2.14 2.45 1.56", "S 1.05 -3.07 1.56"], "next_states_found": [{"higher_by_eV": {"HSE06": 0.04}, "net_spin_μB": 1, "structure": "One Zr lies on a site of W, with 1 H at 2.13 Å, 6 S at 2.46, 2.51 (×2), 2.53 (×2) and 2.68 Å and 6 W at 3.18 (×2), 3.21 (×2) and 3.27 (×2) Å. One H lies 1.99 Å along the normal and 0.70 Å sideways from a site of W, with 1 S at 1.40 Å and 1 Zr at 2.13 Å. The Zr and the H are 2.14 Å apart."}]}, {"charge": -1, "method": "HSE06", "net_spin_μB": 0, "structure": "One Zr lies 0.06 Å sideways from a site of W, with 6 S at 2.50 (×5) and 2.52 Å and 6 W at 3.16 (×2), 3.21 (×2) and 3.29 (×2) Å. One H lies 1.22 Å beyond the sheet's outer plane of atoms, leaning from its nearest atom, with 1 S at 1.35 Å. The Zr and the H are 3.72 Å apart.", "Bader_charges_e": ["Zr +1.85", "H +0.06"], "one_electron_levels_in_the_gap_eV": {"HSE06": ["0.15: filled, 61% on W, 33% on S, 5% on Zr", "0.20: filled, 64% on W, 32% on S, 5% on Zr", "0.24: filled, 49% on W, 39% on S, 11% on Zr"], "r²SCAN+rVV10 with spin–orbit coupling": ["0.06 (×2): filled"]}, "charge_correction_eV": 0.74, "nearest_atoms": ["Zr 1.07 0.62 0.01", "H -1.07 -0.62 2.79", "S -0.64 -0.37 1.53", "S -0.64 -0.37 -1.55", "S 1.02 2.53 -1.60", "S 2.70 -0.38 -1.60", "S 1.03 2.54 1.61", "S 2.71 -0.38 1.61", "S -2.17 -3.09 1.57", "S -3.77 -0.33 1.57", "W 2.62 3.38 0.00", "W 4.23 0.58 0.00", "W 2.63 -2.18 0.01", "W -0.58 3.37 0.01", "W -2.21 0.60 0.01", "W -0.59 -2.21 0.01", "S 1.03 -3.07 1.56", "S -2.15 2.44 1.56"], "next_states_found": [{"higher_by_eV": {"HSE06": 0.01}, "net_spin_μB": 0, "structure": "One Zr lies on a site of W, with 1 H at 2.08 Å, 6 S at 2.49 (×3), 2.52 (×2) and 2.68 Å and 6 W at 3.19 (×2) and 3.21 (×4) Å. One H lies 1.94 Å along the normal and 0.65 Å sideways from a site of W, with 1 S at 1.42 Å and 1 Zr at 2.08 Å. The Zr and the H are 2.08 Å apart."}]}], "lowest_neutral_shapes_of_the_search": [{"method": "r²SCAN+rVV10, roughly, in the small cell", "above_the_lowest_eV": 0.0, "net_spin_μB": 1, "structure": "One Zr lies 0.08 Å sideways from a site of W, with 6 S at 2.49 (×2), 2.50 (×2) and 2.54 (×2) Å and 6 W at 3.14, 3.16, 3.20, 3.25, 3.31 and 3.34 Å. One H lies 1.25 Å beyond the sheet's outer plane of atoms, leaning from its nearest atom, with 1 S at 1.35 Å. The Zr and the H are 3.70 Å apart."}, {"method": "r²SCAN+rVV10, roughly, in the small cell", "above_the_lowest_eV": 0.03, "net_spin_μB": 1, "structure": "One Zr lies on a site of W, with 1 H at 2.14 Å, 6 S at 2.46, 2.50, 2.52 (×2), 2.55 and 2.69 Å and 6 W at 3.18 (×2), 3.21 (×2) and 3.26 (×2) Å. One H lies 1.99 Å along the normal and 0.70 Å sideways from a site of W, with 1 S at 1.41 Å and 1 Zr at 2.14 Å. The Zr and the H are 2.14 Å apart."}, {"method": "r²SCAN+rVV10, roughly, in the small cell", "above_the_lowest_eV": 0.58, "net_spin_μB": 1, "structure": "One Zr lies on a site of W, with 6 S at 2.50 (×2) and 2.52 (×4) Å and 6 W at 3.20 (×3), 3.21 and 3.25 (×2) Å. One H lies 0.27 Å beyond the sheet's outer plane of atoms, with 1 S at 1.48 Å and 1 W at 1.91 Å. The Zr and the H are 3.62 Å apart."}], "the_same_neutral_atoms_as_another_defect": {"lower_by_eV": {"HSE06": 0.4, "r²SCAN+rVV10": 0.48}, "method": "HSE06", "net_spin_μB": 1, "structure": "One Zr lies on a site of W, with 1 H at 1.96 Å, 6 S at 2.51 (×4) and 2.55 (×2) Å and 6 W at 3.19 (×2), 3.23 (×2) and 3.26 (×2) Å. One H lies in the sheet's middle plane, in a hollow, with 2 W at 1.83 Å and 1 Zr at 1.96 Å. The Zr and the H are 1.97 Å apart."}, "run_times": ["r²SCAN+rVV10 single point in our DFT code (48 atoms): 13 s on 4 vCPUs (AMD EPYC).", "r²SCAN+rVV10 rough relaxations of the search, up to eight in turn, in our DFT code, 15 runs (49 atoms): 142 to 2,216 s each on 4 vCPUs (AMD EPYC, Intel Xeon).", "relaxations with a learned potential, and not DFT (49 atoms): 12 s on one shared H100.", "relaxations with the learned potential PET-MAD, and not DFT (49 atoms): 83 s on 16 vCPUs (Intel Xeon).", "r²SCAN+rVV10 single point in our DFT code, 5 runs (108 to 109 atoms): 25 to 186 s each on 16 vCPUs (AMD EPYC, Intel Xeon).", "r²SCAN+rVV10 relaxation in our DFT code, 14 runs (109 atoms): 72 to 1,036 s each on 16 vCPUs (AMD EPYC, Intel Xeon, Intel Xeon 6975P-C, Intel Xeon Platinum 8488C).", "HSE06 single point in our DFT code (108 atoms): 15 s on one H200.", "HSE06 relaxation in our DFT code, 10 runs (109 atoms): 165 to 1,987 s each on 16 vCPUs (AMD EPYC, AMD EPYC 9755, Intel Xeon).", "r²SCAN+rVV10 search for a lower electronic state in our DFT code, 6 runs (109 atoms): 180 to 971 s each on 16 vCPUs (AMD EPYC, Intel Xeon).", "HSE06 search for a lower electronic state in our DFT code (109 atoms): 3,408 s on 16 vCPUs (Intel Xeon).", "HSE06 search for a lower electronic state in our DFT code, 6 runs (109 atoms): 38 to 57 s each on one H100.", "screened hybrid single point in our DFT code (108 atoms): 26 s on one H100.", "screened hybrid single point with a search for a lower electronic state in our DFT code, 4 runs (109 atoms): 57 to 129 s each on one H100.", "rev-vdW-DF2 single point in our DFT code (108 atoms): 22 s on 16 vCPUs (AMD EPYC).", "rev-vdW-DF2 relaxation with a search for a lower electronic state in our DFT code, 4 runs (109 atoms): 50 to 487 s each on 16 vCPUs (AMD EPYC, Intel Xeon).", "r²SCAN+rVV10 spin–orbit single point in our DFT code (108 atoms): 12 s on one H200.", "r²SCAN+rVV10 spin–orbit single point with a search for a lower electronic state in our DFT code, 3 runs (109 atoms): 18 to 98 s each on one H100."]}